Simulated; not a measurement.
{"formula": "Ba4CaTi5O15", "space_group": "P4/mmm", "property": "electric field gradients and quadrupole couplings", "method": {"name": "r²SCAN", "program": "dft", "known_error": "In our tests on 74 crystals, 83 quadrupole couplings of various elements lay typically 10% from the measured ones, and within 25% four times in five, though small ones can be far off."}, "notes": ["The gradients are for atoms at rest. Vzz is the tensor's principal value of largest size. A coupling is the size of eQVzz/h, for the isotope's tabulated quadrupole moment Q (Stone, IAEA, INDC(NDS)-0833, 2021). A site's number counts its element's sites in the structure's order.", "The remaining notes are on the crystal's structure and ground state.", "The gap in r²SCAN is typically 20 to 30% too narrow, by our tests."], "values": {"sites": {"Ba1": {"Vzz_1e21_V_per_m2": 0.57, "asymmetry": 0.0, "isotope": "137Ba", "quadrupole_coupling_size_MHz": 3.25, "highest_NQR_line_MHz": 1.62}, "Ba2": {"Vzz_1e21_V_per_m2": 0.25, "asymmetry": 0.0, "isotope": "137Ba", "quadrupole_coupling_size_MHz": 1.43, "highest_NQR_line_MHz": 0.716}, "Ca": {"Vzz_1e21_V_per_m2": -0.29, "asymmetry": 0.0, "isotope": "43Ca", "quadrupole_coupling_size_MHz": 0.286, "highest_NQR_line_MHz": 0.061}, "Ti1": {"Vzz_1e21_V_per_m2": 1.03, "asymmetry": 0.0, "Vzz_axis": "along c (towards a neighbouring O)", "isotope": "49Ti", "quadrupole_coupling_size_MHz": 6.16, "highest_NQR_line_MHz": 1.32}, "Ti2": {"Vzz_1e21_V_per_m2": -1.7, "asymmetry": 0.0, "Vzz_axis": "along c (towards a neighbouring O)", "isotope": "49Ti", "quadrupole_coupling_size_MHz": 10.2, "highest_NQR_line_MHz": 2.18}, "Ti3": {"Vzz_1e21_V_per_m2": 0.85, "asymmetry": 0.0, "Vzz_axis": "along c (towards a neighbouring O)", "isotope": "49Ti", "quadrupole_coupling_size_MHz": 5.07, "highest_NQR_line_MHz": 1.09}, "O1": {"Vzz_1e21_V_per_m2": 1.26, "asymmetry": 0.0, "isotope": "17O", "quadrupole_coupling_size_MHz": 0.782, "highest_NQR_line_MHz": 0.235}, "O2": {"Vzz_1e21_V_per_m2": 2.65, "asymmetry": 0.14, "isotope": "17O", "quadrupole_coupling_size_MHz": 1.64, "highest_NQR_line_MHz": 0.49}, "O3": {"Vzz_1e21_V_per_m2": 2.58, "asymmetry": 0.0, "isotope": "17O", "quadrupole_coupling_size_MHz": 1.6, "highest_NQR_line_MHz": 0.479}, "O4": {"Vzz_1e21_V_per_m2": 3.13, "asymmetry": 0.0, "isotope": "17O", "quadrupole_coupling_size_MHz": 1.94, "highest_NQR_line_MHz": 0.581}, "O5": {"Vzz_1e21_V_per_m2": 2.11, "asymmetry": 0.33, "isotope": "17O", "quadrupole_coupling_size_MHz": 1.3, "highest_NQR_line_MHz": 0.383}, "O6": {"Vzz_1e21_V_per_m2": 2.62, "asymmetry": 0.14, "isotope": "17O", "quadrupole_coupling_size_MHz": 1.62, "highest_NQR_line_MHz": 0.484}}}, "structure": {"cell": {"a": 3.967, "c": 19.827}, "sites": [["Ba", "2g", 0, 0, 0.196], ["Ba", "2g", 0, 0, 0.3988], ["Ca", "1a", 0, 0, 0], ["Ti", "1d", 0.5, 0.5, 0.5], ["Ti", "2h", 0.5, 0.5, 0.095], ["Ti", "2h", 0.5, 0.5, 0.2975], ["O", "1c", 0.5, 0.5, 0], ["O", "2e", 0, 0.5, 0.5], ["O", "2h", 0.5, 0.5, 0.1966], ["O", "2h", 0.5, 0.5, 0.3988], ["O", "4i", 0, 0.5, 0.0925], ["O", "4i", 0, 0.5, 0.2974]], "relaxed_in": "r²SCAN", "starting_structure": "a calculated one from the Materials Project"}, "ground_state": {"method": "r²SCAN", "program": "dft", "energy_above_hull_meV_per_atom": 22, "magnetic_order": "none"}, "run_times": {"this_property": ["r²SCAN single point with electric field gradients (25 atoms, 128 k-points): 22 s on 4 vCPUs (AMD EPYC)."]}}